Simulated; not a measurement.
{"formula": "Sr2YbNbO6", "space_group": "P2_1/c", "property": "magnetic order and moments", "units": {"net spin moment": "μB per formula unit", "spin moment of Yb": "μB"}, "notes": ["An atom's calculated moment is the spin within a sphere whose radius is about 0.4 of its shortest bond. That isn't what is measured: in an ionic crystal it leaves out part of the ion's spin, a tenth in one test. So no difference from a measured moment is worked out.", "The measured volume is a single paper's, mostly at room temperature, and other papers' can differ from it by 1 or 2%.", "A ground state's magnetic order is among collinear orders.", "A ground state's net spin moment is of the spins alone.", "A ground state's spin moment of Yb is of the spin within an atomic sphere.", "A hybrid's magnetic order is among a few collinear orders from r²SCAN's search.", "The starting structure is a measured one from the Crystallography Open Database, with 20 atoms in the primitive cell.", "Each ground state has the lowest of a few collinear magnetic orders, which needn't be the real crystal's.", "A method without structure_from relaxed the crystal itself. Its time sums all of its runs on this crystal, with any search of magnetic orders. A method with structure_from starts from that ground state, whose runs its time leaves out, and so does one with relaxed_again_from, which then relaxes the crystal by its own method. Runs on elements and free atoms, which many crystals share, are mostly left out too. Machines differ, so like runs' times can differ severalfold. K-points are counted before symmetry."], "notes_on_several_methods": [{"methods": ["LDA", "BLYP", "PBE", "PBEsol", "revPBE", "RPBE", "PBE+D3", "revPBE+D3"], "note": "The ground state's runs didn't search the filling of the open d or f shell, so a state of lower energy, perhaps with a gap, may have been missed."}], "calculated": {"the local density approximation": [{"method": "LDA", "program": "dft", "values": {"magnetic order": "ferromagnetic", "net spin moment": 1.0, "spin moment of Yb": 0.81}, "volume_above_measured_percent": -4.2, "vCPU_hours": 16, "longest_run": "LDA single point (40 atoms, 192 k-points, spin-polarised): 12 min on 16 vCPUs (Intel Xeon)"}], "GGAs": [{"method": "BLYP", "program": "dft", "qualified_as": {"magnetic order": "undecided"}, "values": {"magnetic order": "ferromagnetic", "net spin moment": 1.0, "spin moment of Yb": 0.83}, "volume_above_measured_percent": 5.4, "vCPU_hours": 6.7, "longest_run": "BLYP single point (40 atoms, 144 k-points, spin-polarised): 6.7 min on 16 vCPUs (AMD EPYC)"}, {"method": "PBE", "program": "dft", "qualified_as": {"magnetic order": "undecided"}, "values": {"magnetic order": "ferromagnetic", "net spin moment": 1.0, "spin moment of Yb": 0.83}, "volume_above_measured_percent": 2.4, "vCPU_hours": 13, "longest_run": "PBE single point (40 atoms, 192 k-points, spin-polarised): 18 min on 16 vCPUs (Intel Xeon)"}, {"method": "PBEsol", "program": "dft", "qualified_as": {"magnetic order": "undecided"}, "values": {"magnetic order": "ferromagnetic", "net spin moment": 1.0, "spin moment of Yb": 0.83}, "volume_above_measured_percent": -1.3, "vCPU_hours": 101, "longest_run": "PBEsol single point (40 atoms, 192 k-points, spin-polarised): 83 min on 32 vCPUs (Intel Xeon)"}, {"method": "revPBE", "program": "dft", "qualified_as": {"magnetic order": "undecided"}, "values": {"magnetic order": "ferromagnetic", "net spin moment": 1.0, "spin moment of Yb": 0.83}, "volume_above_measured_percent": 4.6, "vCPU_hours": 27, "longest_run": "revPBE single point (40 atoms, 144 k-points, spin-polarised): 26 min on 32 vCPUs (Intel Xeon)"}, {"method": "RPBE", "program": "dft", "qualified_as": {"magnetic order": "undecided"}, "values": {"magnetic order": "ferromagnetic", "net spin moment": 1.0, "spin moment of Yb": 0.82}, "volume_above_measured_percent": 5.4, "vCPU_hours": 21, "longest_run": "RPBE single point (40 atoms, 144 k-points, spin-polarised): 9.8 min on 32 vCPUs (AMD EPYC)"}], "GGAs with dispersion forces": [{"method": "PBE+D3", "program": "dft", "qualified_as": {"magnetic order": "undecided"}, "values": {"magnetic order": "ferromagnetic", "net spin moment": 1.0, "spin moment of Yb": 0.84}, "volume_above_measured_percent": 0.3, "vCPU_hours": 9.6, "longest_run": "PBE+D3 single point (20 atoms, 336 k-points, spin-polarised): 4.0 min on 16 vCPUs (AMD EPYC)"}, {"method": "revPBE+D3", "program": "dft", "qualified_as": {"magnetic order": "undecided"}, "values": {"magnetic order": "ferromagnetic", "net spin moment": 1.0, "spin moment of Yb": 0.84}, "volume_above_measured_percent": 0.6, "vCPU_hours": 19, "longest_run": "revPBE+D3 relaxation (40 atoms, 168 k-points, spin-polarised, 7 steps): 21 min on 16 vCPUs (AMD EPYC)"}], "meta-GGAs": [{"method": "r²SCAN", "program": "dft", "qualified_as": {"net spin moment": "in its own antiferromagnetic order"}, "values": {"magnetic order": "antiferromagnetic", "net spin moment": 0.0, "spin moment of Yb": 0.94}, "volume_above_measured_percent": 0.0, "vCPU_hours": 11, "longest_run": "r²SCAN relaxation (40 atoms, 16 k-points, spin-polarised, 6 steps): 5.1 min on 16 vCPUs (AMD EPYC)"}, {"method": "r²SCAN+D3", "program": "dft", "qualified_as": {"net spin moment": "in its own antiferromagnetic order"}, "caution": "Some of these results are doubtful; see the notes after them.", "values": {"magnetic order": "antiferromagnetic", "net spin moment": 0.0, "spin moment of Yb": 0.94}, "volume_above_measured_percent": -0.9, "vCPU_hours": 29, "longest_run": "r²SCAN+D3 single point with band energies (40 atoms, 96 k-points, bands at 52 k-points, spin-polarised): 11 min on 32 vCPUs (Intel Xeon)", "notes_on_the_results": {"notes": ["The order that is lowest in the list has no final run to set against this one, so the pattern of the opposed spins is in doubt."]}}, {"method": "r²SCAN+D4", "program": "dft", "qualified_as": {"net spin moment": "in its own antiferromagnetic order"}, "values": {"magnetic order": "antiferromagnetic", "net spin moment": 0.0, "spin moment of Yb": 0.94}, "volume_above_measured_percent": -0.6, "vCPU_hours": 13, "longest_run": "r²SCAN+D4 relaxation (40 atoms, 80 k-points, spin-polarised, 6 steps): 16 min on 16 vCPUs (Intel Xeon)"}, {"method": "r²SCAN+rVV10", "program": "dft", "qualified_as": {"magnetic order": "undecided"}, "values": {"magnetic order": "ferromagnetic", "net spin moment": 1.0, "spin moment of Yb": 0.94}, "volume_above_measured_percent": -0.9, "vCPU_hours": 122, "longest_run": "r²SCAN+rVV10 relaxation (40 atoms, 32 k-points, spin-polarised, 8 steps): 49 min on 32 vCPUs (Intel Xeon)"}], "hybrid functionals": [{"method": "B3LYP", "program": "dft", "qualified_as": {"magnetic order": "undecided", "net spin moment": "in its own antiferromagnetic order"}, "values": {"magnetic order": "antiferromagnetic", "net spin moment": 0.0, "spin moment of Yb": 0.98}, "volume_above_measured_percent": 2.3, "vCPU_hours": 82, "longest_run": "B3LYP relaxation (40 atoms, 12 k-points, spin-polarised, 5 steps): 49 min on 32 vCPUs (Intel Xeon)"}, {"method": "HSE06", "program": "dft", "qualified_as": {"magnetic order": "undecided", "net spin moment": "in its own antiferromagnetic order"}, "values": {"magnetic order": "antiferromagnetic", "net spin moment": 0.0, "spin moment of Yb": 0.98}, "volume_above_measured_percent": -0.3, "vCPU_hours": 63, "longest_run": "HSE06 relaxation (40 atoms, 12 k-points, spin-polarised, 5 steps): 47 min on 32 vCPUs (Intel Xeon)"}, {"method": "HSE06+D3", "program": "dft", "qualified_as": {"magnetic order": "undecided"}, "values": {"magnetic order": "ferromagnetic", "net spin moment": 1.0, "spin moment of Yb": 0.98}, "volume_above_measured_percent": -2.9, "vCPU_hours": 222, "longest_run": "HSE06+D3 relaxation (40 atoms, 12 k-points, spin-polarised, 6 steps): 86 min on 32 vCPUs (AMD EPYC)"}, {"method": "PBE0", "program": "dft", "qualified_as": {"magnetic order": "undecided", "net spin moment": "in its own antiferromagnetic order"}, "values": {"magnetic order": "antiferromagnetic", "net spin moment": 0.0, "spin moment of Yb": 0.98}, "volume_above_measured_percent": -0.3, "vCPU_hours": 73, "longest_run": "PBE0 relaxation (20 atoms, 24 k-points, spin-polarised, 5 steps): 47 min on 16 vCPUs (Intel Xeon)"}, {"method": "r²SCAN0", "program": "dft", "qualified_as": {"magnetic order": "its energy against the other sort of order wasn't established", "net spin moment": "in its own antiferromagnetic order"}, "values": {"magnetic order": "antiferromagnetic", "net spin moment": 0.0, "spin moment of Yb": 0.99}, "volume_above_measured_percent": -1.3, "vCPU_hours": 113, "longest_run": "r²SCAN0 relaxation (40 atoms, 12 k-points, spin-polarised, 6 steps): 91 min on 32 vCPUs (Intel Xeon)"}, {"method": "r²SCANh", "program": "dft", "qualified_as": {"net spin moment": "in its own antiferromagnetic order"}, "values": {"magnetic order": "antiferromagnetic", "net spin moment": 0.0, "spin moment of Yb": 0.97}, "volume_above_measured_percent": -0.6, "vCPU_hours": 57, "longest_run": "r²SCANh relaxation (20 atoms, 24 k-points, spin-polarised, 6 steps): 24 min on 16 vCPUs (AMD EPYC)"}]}, "without_a_value": [{"methods": ["HSEsol"], "why": "It gave no result. The electrons did not reach self-consistency."}]}